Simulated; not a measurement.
{"formula": "Zr2Pt3Si4", "space_group": "Cmce", "property": "electric field gradients and quadrupole couplings", "method": {"name": "r²SCAN", "program": "dft", "known_error": "These runs use's own PAW data, which differ from the ground state's."}, "notes": ["The gradients are for atoms at rest. Vzz is the tensor's principal value of largest size. A coupling is the size of eQVzz/h, for the isotope's tabulated quadrupole moment Q (Stone, IAEA, INDC(NDS)-0833, 2021). A site's number counts its element's sites in the structure's order.", "Spin–orbit coupling is left out, which can move the gradients at and beside Pt. In our tests it moved some heavy elements' by next to nothing, and Bi's in Bi₂Se₃ by over half."], "caution": "Some of these results are doubtful; see the notes after them.", "values": {"sites": {"Zr": {"Vzz_1e21_V_per_m2": -7.74, "asymmetry": 0.61, "isotope": "91Zr", "quadrupole_coupling_size_MHz": 32.9, "highest_NQR_line_MHz": 9.29}, "Pt1": {"Vzz_1e21_V_per_m2": -15.1, "asymmetry": 0.43, "Vzz_axis": "at 37° to its shortest bond (to Si)"}, "Pt2": {"Vzz_1e21_V_per_m2": -4.93, "asymmetry": 0.74, "Vzz_axis": "along b (towards a neighbouring Si)"}, "Si1": {"Vzz_1e21_V_per_m2": 3.59, "asymmetry": 0.1}, "Si2": {"Vzz_1e21_V_per_m2": -1.28, "asymmetry": 0.49}}}, "structure": {"cell": {"a": 5.467, "b": 14.323, "c": 7.184}, "sites": [["Zr", "8f", 0, 0.098, 0.4055], ["Pt", "4a", 0, 0, 0], ["Pt", "8e", 0.25, 0.2711, 0.25], ["Si", "8e", 0.25, 0.439, 0.25], ["Si", "8f", 0, 0.1782, 0.028]], "relaxed_in": "r²SCAN", "starting_structure": "a guess, made by putting other elements into another crystal's structure, and relaxing or resizing it with learned potentials"}, "ground_state": {"method": "r²SCAN", "program": "dft", "energy_above_hull_meV_per_atom": 79, "magnetic_order": "none"}, "notes_on_the_results": {"notes": ["At Pt2, a coarser mesh of k-points changes the gradient by 6%.", "By Löwdin's projections in the DFT code, Pt1's d orbitals hold 8.90 electrons, and dxy + dx²−y² − (dxz + dyz)/2 − dz² is +0.04, with z along the axis of Vzz; Pt2's d orbitals hold 8.93 electrons, and dxy + dx²−y² − (dxz + dyz)/2 − dz² is +0.10, with z along the axis of Vzz. These counts move charge from anions to cations, so they compare only between sites with like neighbours, and to about 0.03 electron. A positive imbalance makes Vzz more positive, but uneven p orbitals, which aren't counted, often outweigh it.", "The gradient at Pt1 and Pt2 is what is left of large parts that cancel.", "At Zr, Si1 and Si2, a coarser mesh of k-points may change the gradient by up to a quarter, or by 0.04 × 10²¹ V/m² where it is small.", "We haven't compared a gradient at Pt1 and Pt2 with measurement, so the known error doesn't cover it."]}, "run_times": {"this_property": ["r²SCAN single point with electric field gradients (18 atoms, 756 k-points): 49 s on 4 vCPUs (AMD EPYC).", "r²SCAN single point with electric field gradients on a coarser k-mesh as a check (18 atoms, 320 k-points): 42 s on 4 vCPUs (Intel Xeon).", "r²SCAN single point (18 atoms, 320 k-points): 30 s on 16 vCPUs (Intel Xeon).", "Together these used 14 vCPU-minutes."]}}